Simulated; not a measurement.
{"formula": "SmPuN2Br", "space_group": "P2_1/m", "property": "band gap", "method": {"name": "HSE06, without phonons or spin–orbit coupling", "program": "Our DFT code (and our DFT code for the ground state's spin–orbit coupling)", "known_error": "We have no test on such magnets, and in our tests on four magnetic dioxides of actinides HSE06 missed the measured gap by 0.3 eV on average."}, "notes": ["Whether the gap is direct is judged in the zone of the magnetic cell, which is twice as large as the crystal's primitive cell and folds its bands.", "Real 4f levels can lie within the gap, and absorb light below it.", "HSE06 with spin–orbit coupling isn't set up here for magnets.", "Spin–orbit coupling, which is left out, splits a partly filled f shell, and may change this gap markedly.", "The remaining notes are on the crystal's structure and ground state.", "Sm is calculated as trivalent, with its 4f electrons held in the core, so their moment and levels are left out. Its PAW file is pslibrary's, regenerated with an added f projector that was set by agreement with VASP.", "Sm's empty 4f level may really lie below the conduction band, and narrow the gap.", "A partly filled 5f shell has several states in r²SCAN, and a calculation can end in one that is up to 0.1 eV per atom above the lowest, with another gap and another ranking of the magnetic orders.", "r²SCAN puts the filled 5f levels of plutonium too high and the empty ones too low, so the real gap may be much wider than r²SCAN's, as it was by 1.5 to 2 eV in our tests of three dioxides.", "r²SCAN can choose the wrong magnetic order, or give one to a crystal that really has none."], "caution": "The crystal's structure or ground state is in some doubt; see the notes after the results.", "structure": {"cell": {"a": 7.048, "b": 4.176, "c": 7.798, "beta": 108.68}, "sites": [["Sm", "2e", 0.153, 0.25, 0.4189], ["Pu", "2e", 0.1549, 0.25, 0.9241], ["N", "2e", 0.9514, 0.25, 0.0913], ["N", "2e", 0.9984, 0.25, 0.6407], ["Br", "2e", 0.5289, 0.25, 0.283]], "relaxed_in": "r²SCAN", "starting_structure": "a calculated one from the Alexandria database"}, "values": {"band_gap_eV": 1.67, "gap_type": "indirect", "least_direct_gap_eV": 1.81, "band_gap_with_spin_orbit_eV": null}, "ground_state": {"method": "r²SCAN", "program": "Our DFT code, and our DFT code for spin–orbit coupling", "energy_above_hull_meV_per_atom": 1, "band_gap_eV": 0.61, "band_gap_with_spin_orbit_eV": 0.52, "magnetic_order_without_4f_moments": "antiferromagnetic", "kind_of_order_is_decided_in_this_method": false}, "notes_on_the_results": {"notes": ["The remaining notes are on the crystal's structure and ground state.", "The ground state's moments on plutonium are the spins alone, without the orbital moments that spin–orbit coupling brings. The real moments on plutonium, and their order, may be quite different, or they may vanish.", "The magnetic order is undecided, since the lowest states are too close to rank with confidence.", "The earlier builds can't add it with PAW files that hold 4f electrons in the core. The runs started from the ground state's moments, but not from its filling of the f orbitals, and may have ended in another. The two runs' gaps are 0.61 eV with the coupling and 0.70 eV without it, and the gap that is given adds that change to the ground state's own. The run with the coupling was started afresh, and also from the state without it. The starts ended within 0.1 meV per atom of each other, and the first is given. The spins' common axis was held where it started, and another may be lower in energy."]}, "run_times": {"this_property": ["Our DFT code, HSE06 single point with band energies (20 atoms, 18 k-points, bands at 9 k-points, spin-polarised): 11 min on 16 vCPUs (Intel Xeon).", "Our DFT code, PBEsol+U single point, 2 runs (20 atoms, 6 k-points, spin-polarised): 7 to 13 s each on 4 vCPUs (AMD EPYC).", "Our DFT code, PBEsol+U search for the lowest filling of the orbitals (20 atoms, 6 k-points, spin-polarised, light settings): 38 s on 4 vCPUs (AMD EPYC).", "Our DFT code, HSE06 single point (20 atoms, 18 k-points, spin-polarised): 5.5 min on 16 vCPUs (AMD EPYC).", "Together these used 4.6 vCPU-hours."]}}